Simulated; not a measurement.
{"formula": "Ti4Ni2Zn5", "space_group": "P2/m", "property": "plasma frequency and Fermi velocity", "method": {"name": "r²SCAN", "program": "The DFT code and BoltzTraP2 26.3.1", "known_error": "In our tests on 28 metals, its plasma frequencies missed the measured ones by 13% in the median and were mostly too high, most of all in the magnets Fe and FeSn, at 1.7 and 2.6 times the measured."}, "notes": ["BoltzTraP2 interpolated the bands from 2558 irreducible k-points. The sums over the Fermi surface are at 300 K, without spin–orbit coupling. The plasma frequency is Drude's, unscreened. All electrons are taken to have one mean free path λ, which isn't calculated. Correlations that make electrons heavier are left out.", "These are the figures of the magnetic order that is given, and can change much with that order.", "The remaining notes are on the crystal's structure and ground state.", "r²SCAN can give a metal moments that are too large, or that the real one lacks, and can choose the wrong order."], "caution": "The crystal's structure or ground state is in some doubt; see the notes after the results.", "structure": {"cell": {"a": 6.641, "b": 2.764, "c": 8.675, "beta": 93.16}, "sites": [["Ti", "2m", 0.243, 0, 0.5467], ["Ti", "2m", 0.3542, 0, 0.1208], ["Ni", "2n", 0.4415, 0.5, 0.3619], ["Zn", "1b", 0, 0.5, 0], ["Zn", "2n", 0.0656, 0.5, 0.2951], ["Zn", "2n", 0.2955, 0.5, 0.8336]], "relaxed_in": "r²SCAN", "starting_structure": "a calculated one from the Alexandria database"}, "values": {"plasma_frequency_eV": 2.94, "rms_fermi_velocity_1e5_m_per_s": 2.8, "resistivity_times_mean_free_path_1e-16_ohm_m2": 17.1, "lowest_plasma_frequency_eV": 2.37, "highest_plasma_frequency_eV": 3.72, "resistivity_times_mean_free_path_along_best_axis_1e-16_ohm_m2": 10.9, "resistivity_times_mean_free_path_along_worst_axis_1e-16_ohm_m2": 25.0, "spin_polarisation_of_current_percent": -8}, "ground_state": {"method": "r²SCAN", "program": "dft", "energy_above_hull_meV_per_atom": 84, "magnetic_order": "ferrimagnetic", "kind_of_order_is_decided_in_this_method": false}, "notes_on_the_results": {"notes": ["The plasma frequency is 3.72 eV along b, 2.55 at 16° from [10−1] and 2.37 along [101], with a root mean square of 2.94.", "The resistivity times λ is 10.9 × 10⁻¹⁶ Ω m² along b, 22.7 at 23° from a and 25.0 at 12° from [101], with a harmonic mean of 17.1.", "The mean plasma frequency is 1.99 eV for the majority spin and 2.17 eV for the minority spin, which add in squares. In these sums the two spins have 0.27 and 0.33 states per eV and atom, with root-mean-square velocities of 2.83 and 2.79 × 10⁵ m/s. With one relaxation time, the current's spin polarisation is 8%, in favour of the minority spin.", "The remaining notes are on the crystal's structure and ground state.", "The magnetic order is undecided, since the lowest states are too close to rank with confidence."]}, "run_times": {"this_property": ["r²SCAN single point with band energies, 11 runs (11 atoms, 600 k-points, spin-polarised): from 20 s (bands at 126 k-points) to 55 s (bands at 320 k-points) on 16 vCPUs (AMD EPYC), summing to 7.5 min.", "BoltzTraP2, band interpolation and Boltzmann transport, 4 runs (11 atoms): from 4 s (16 bands, 126 irreducible k-points) to 32 s (18 bands, 2,558 irreducible k-points) on 4 vCPUs (Intel Xeon), summing to 48 s.", "Together these used 2.0 vCPU-hours."]}}